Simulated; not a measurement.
{"film": "amorphous In–Ga–Zn oxide (In:Ga:Zn = 2:2:1)", "defect": "one added H", "series": "Added H atoms in amorphous In–Ga–Zn oxide (In:Ga:Zn = 2:2:1), from site to site", "method": "Plane-wave PAW DFT in our DFT code, at the one k-point (¼, ¼, ¼) and at the film's own fixed lattice. r²SCAN found the structures, with the middle of a smooth cutoff at 330 eV in the searches and then at 540 eV. HSE06, DD-PBE0 and HISS are single points at those structures, at 510 eV. DD-PBE0 has 1/ε∞ = 0.278 of exact exchange, by the film's calculated ε∞, and HISS is a double range-separated hybrid. An even number of electrons was relaxed without spin, and then tested for a lower magnetic state in r²SCAN, but in the hybrids only at saddles with a narrow gap. \"HSE06, relaxed\" is no single point, but has each structure converged again in HSE06. At each charge DFT relaxed starting structures about the site, and for a full shell that stayed there a learned potential proposed more. The lowest form at the site was taken, which needn't be the lowest in the cell. Where hops were searched, it then settled, step by step, into any lower minimum that it reaches with its electrons kept, either over less than 0.2 eV or, if that minimum is no hop away, by a way no higher than its lowest hop. Values are for the settled form unless they say otherwise. H was searched throughout one sphere, of radius 3.5 Å about an O, so its forms lie at different places. At +1 it's a hydroxyl. At −1 it was searched as H⁻ on metal, and separately as a hydroxyl beside two electrons that metals trap within 4.2 Å of the H, and a level takes the lower of those in each method unless it says otherwise. That second search mostly began by drawing two metals together as the O between them made way. It had no learned potential, hops or settling, so how fast its form arises is unknown, and charge 0 wasn't started from it. A formation energy has the Fermi level at the conduction edge, counts O from ½O₂ and H from ½H₂ at rest, and has Kumagai and Oba's correction for a charge's images. A level (q/q′) is the Fermi level at which those charges tie. Levels are counted from the same method's conduction edge in the perfect cell, with its atoms at rest, so a negative one is in the gap and a positive one in the band. That edge is at Γ, from a 2×2×2 mesh. Electrons that spread over more than a quarter of the atoms are the band's, and give no value. Atoms' shares and charges, lengths and harmonic wavenumbers are r²SCAN's. A free energy adds the ideal gas and three modes for each atom that comes or goes, and no other change in the film's vibrations or edges. To see whether the glass itself had relaxed, each full shell's form was undone, with any missing O put back in the best of up to 25 holes. A form one hop away wasn't, and may include such a gain. It's the end of one of the lowest few hops, and others may end lower. In, Ga and Zn count as bonded to O within 2.65, 2.35 and 2.5 Å, and to H within 2.45, 2.2 and 2.25. A bond to O is broken or made if it passes that by 0.15 Å on both sides. Coordinates are in Å from the O, the vacant site, the H or the middle of two H.", "film's_making": "The film is modelled by 8 cubic, periodic and stoichiometric cells of 168 atoms, with no surface and no hydrogen of their own. A learned potential cooled each from a melt, at 10 K/ps from 1,900 to 700 K, at no pressure. r²SCAN relaxed the cells to zero pressure, though a cube keeps a shear stress of about 1 GPa, and aged them: it put a vacancy (neutral, and +2) or a proton at each O, or a hydride beside each metal atom, relaxed, undid that and relaxed again, and kept any form that was over 0.04 eV lower with no O–O or metal–metal bond. A wider search can still find lower ones. A sputtered or ALD film isn't made so, and its structure may differ.", "known_errors": "At 34 sites r²SCAN's search was repeated with twice the effort and another seed. Of their 60 forms, 49 kept their energy within 0.05 eV. Seven came out lower, by up to 0.4 eV (about 30% of r²SCAN's gap), and four higher, by up to 0.75. Forms in five compositions were relaxed again in cells eight times as large, in r²SCAN at the lower cutoff and with no new search. Some bare vacancies then gave their electrons to the band, and fell by 0.4 to 1.5 eV (30% of r²SCAN's gap or more), so the small cell can hold forms that a film wouldn't. They were all three neutral ones whose filled level lay within 0.3 eV of the conduction edge, three of 13 from there to 0.7, and seven of nine at +1 within 0.6, but none of 13 deeper forms. With electrons kept at the defect, 39 levels moved by 0.05 eV (root mean square; 4% of that gap), and 81 formation energies by 0.06, but 20 others, in which more than five atoms move over 0.5 Å, by 0.18 (15%). At the same structures, 16 r²SCAN levels differed in VASP by 0.04 eV, and 40 formation energies by 0.07 (root mean squares; 3 and 5% of the gap). From each method's conduction edge, 29 levels lay on average 0.57 eV higher in r²SCAN than in the RPA with G₀W₀'s edge, and 0.40 higher in HSE06 (19 and 14% of G₀W₀'s gap). DD-PBE0's and HISS's differed from the RPA's by 2 and 5% of it (root mean squares), though their gaps are 17% wider. Those tests were made before the hydroxyl was searched at −1. With about twice the starts its energy stayed within 0.05 eV at 17 of 24 sites, fell at six, by up to 0.3 eV (about 25% of r²SCAN's gap), and rose at one, by 0.4. A site then also starts from the whole cell's other minima, which lowered about one in eight, by a median of 0.3 eV and up to 1.2. Others may be missed by as much. In cells eight times as large, 20 forms with two electrons trapped beside one H were relaxed again too. Five of the nine whose filled level lay over r²SCAN's conduction edge or within 0.3 eV of it gave them to the band, but none of 11 deeper ones. With their electrons kept, their levels moved by 0.05 eV (root mean square; 3% of r²SCAN's gap). With the hydroxyl, 13 r²SCAN levels differed in VASP by 0.02 eV (2% of the gap), and 11 lay on average 0.57 eV over the RPA's, HSE06's 0.36 over, DD-PBE0's 0.04 under and HISS's 0.06 over (19, 12, 1 and 2% of G₀W₀'s gap). The correction for images puts its whole charge at the H, which by a model of two point charges lowers its level by about 0.02 eV.", "lab_check": "We found no measured thermodynamic level or formation energy of this defect in an amorphous film, so those and their trends with composition are unchecked. r²SCAN and HSE06 make H a shallow donor in crystalline ZnO, In₂O₃ and β-Ga₂O₃, as H or muonium is observed to be, while DD-PBE0 and HISS put its (+1/−1) level 0.3 eV under β-Ga₂O₃'s conduction edge. In dense amorphous InGaZnO₄ each method makes the lowest H⁺ stabler than the lowest H⁻ up to the conduction edge, in all eight cells, and in HSE06 no neutral atom was stable at any of 58 sites, as measured carriers and muons imply. A hydroxyl beside two trapped electrons, which was searched after that check, is stabler than the cell's lowest H⁺ at the edge in one of them in DD-PBE0 and HISS, and in none in r²SCAN or HSE06. With no bar set, H⁻'s filled level there (at the 50 or so sites where it stood out from the valence band) was on average 27% shallower in HSE06 than a measured state that grows with H but may be OH's, and 3 to 6% deeper in HISS and DD-PBE0. Five of hydrogen's harmonic wavenumbers in crystalline ZnO and In₂O₃ were 5.3% from measured ones in r²SCAN (root mean square, with the stretches' anharmonicity taken out), which just misses our bar of 5%. HSE06's gap of amorphous InGaZnO₄ is 21% under measured ones, and DD-PBE0's and HISS's are 8 to 9% over.", "cell": {"atoms": "In28 Ga28 Zn14 O98", "side_Å": 13.07, "film's_density_g/cm³": 5.88}, "site": "cell 4, site 142, an O that was chosen at random, apart from its cell's others", "cell's_gap_eV": {"r²SCAN": 1.61, "HSE06": 2.73, "DD-PBE0": 3.7, "HISS": 3.65, "HSE06, relaxed": 2.79}, "calculated_static_permittivity_in_the_correction": 12.5, "charges": [{"charge": "+1", "starting_structures": "51, of which 8 went to another place or bonding", "hydrogen_is": "a hydroxyl", "hydrogen": [{"nearest_O_Å": 0.973, "next_O_Å": 2.05, "between_those_O_Å": 2.71, "nearest_O's_metals": "Ga at 1.86 Å (4 O), In at 2.31 Å (6 O), Zn at 2.39 Å (5 O)", "Bader_charge_e": 0.6}], "from_the_chosen_site_Å": 2.88, "film's_change": {"furthest_move": "Zn by 0.25 Å", "bonds_broken": "1 Zn–O"}, "atoms_within_3.5_Å_xyz": "H 0.00 0.00 0.00; O 0.11 -0.58 0.77; O 0.93 1.82 -0.18; Ga -0.62 -2.29 0.57; In 2.26 0.20 1.01; Zn -1.89 -0.16 2.02; O -1.36 1.78 1.73; Ga -0.45 2.78 0.53; O 2.60 -1.15 -0.54; O -2.34 -1.79 1.06; O 1.46 -0.03 -2.94; O -0.56 -3.09 -1.08; In 1.40 2.11 -2.20; O 1.71 1.51 2.57", "H's_wavenumbers_cm⁻¹": [3610, 944, 698], "formation_energy_eV": {"r²SCAN": -0.88, "HSE06": -0.72, "DD-PBE0": -0.32, "HISS": -0.42, "HSE06, relaxed": -0.68}, "of_which_the_images'_correction_in_r²SCAN_eV": 0.11, "to_add_for_a_free_energy_eV": {"for its H, against 0.05 bar of H₂": {"100 °C": 0.44, "250 °C": 0.56}}}, {"charge": "0", "searched_without": "any start from the hydroxyl beside trapped electrons, which with one electron may be a form too, and the lowest", "starting_structures": "2, of which 1 trapped their charge elsewhere in the film and 1 gave electrons to the conduction band", "no_form": "r²SCAN found none here, and the hybrids weren't tried."}, {"charge": "−1", "searched_as": "H⁻ on metal", "starting_structures": "45, of which 10 went to another place or bonding and 8 gave electrons to the conduction band", "hydrogen_is": "H on metal", "hydrogen": [{"nearest_O_Å": 2.569, "its_metals": "Ga at 1.58 Å (3 O)", "Bader_charge_e": -0.42}], "from_the_chosen_site_Å": 2.94, "film's_change": {"furthest_move": "Ga by 0.98 Å", "move_over_0.5_Å": "1 Ga", "bonds_broken": "1 Ga–O and 1 Zn–O"}, "atoms_within_3.5_Å_xyz": "H 0.00 0.00 0.00; Ga 0.64 1.06 0.98; In -2.09 -0.72 -1.21; O -2.49 0.53 0.35; O 1.17 1.20 -2.13; O 2.51 0.87 0.88; O 0.19 0.75 2.76; O 0.04 2.82 0.60; O 1.62 -1.69 2.07; O -1.23 -2.66 -1.30; Zn -0.17 -1.21 3.03; Zn -0.57 1.72 -2.75; In -2.07 2.59 0.27; In 2.97 1.07 -1.16; O -1.55 0.07 -3.01", "H's_wavenumbers_cm⁻¹": [1763, 727, 612], "highest_filled_Kohn–Sham_level_with_over_8%_on_H,_where_near_or_over_the_valence_edge_eV": {"HSE06": -2.26, "DD-PBE0": -3.22, "HISS": -3.15, "HSE06, relaxed": -2.33}, "formation_energy_eV": {"r²SCAN": 1.08, "HSE06": 0.95, "DD-PBE0": 0.55, "HISS": 0.62, "HSE06, relaxed": 0.91}, "of_which_the_images'_correction_in_r²SCAN_eV": 0.1, "to_add_for_a_free_energy_eV": {"for its H, against 0.05 bar of H₂": {"100 °C": 0.31}}}, {"charge": "−1", "searched_as": "a hydroxyl beside two trapped electrons", "starting_structures": "94, of which 40 gave electrons to the conduction band, 20 went to another place or bonding and 8 trapped their charge elsewhere in the film", "hydrogen_is": "a hydroxyl", "hydrogen": [{"nearest_O_Å": 0.975, "next_O_Å": 2.01, "between_those_O_Å": 2.81, "nearest_O's_metals": "Ga at 1.90 Å (4 O), In at 2.26 Å (5 O)", "Bader_charge_e": 0.59}], "trapped_electrons": {"of_the_highest_filled_level": "In with 5 O has 23% (and gains 0.69 e), Zn with 3 O has 21% (and gains 0.42 e)", "closest_of_those_metals": "In–Zn at 2.73 Å, against 3.97 in the perfect film"}, "from_the_chosen_site_Å": 3.05, "film's_change": {"furthest_move": "O by 2.77 Å", "move_over_0.5_Å": "2 O, 3 Ga, 1 Zn and 1 In", "bonds_broken": "1 In–O, 3 Ga–O and 2 Zn–O", "bonds_made": "1 In–O and 3 Ga–O"}, "atoms_within_3.5_Å_xyz": "H 0.00 0.00 0.00; O -0.62 0.72 -0.22; O 0.89 -0.74 1.65; Ga 0.12 2.13 0.81; O 1.91 1.79 0.51; Ga 0.29 -2.41 1.30; In -2.50 0.20 -1.39; Zn -0.92 -0.38 2.74; O -1.81 -1.80 -1.64; O -1.48 -2.02 1.81; O 2.16 -0.19 -2.23; O -0.41 1.72 2.57; In 1.97 1.97 -1.78; O 0.34 -3.31 -0.32; In 2.90 -0.01 1.68; Ga -0.31 -2.77 -2.03", "H's_wavenumbers_cm⁻¹": [3569, 1063, 512], "trapped_electrons'_Kohn–Sham_level_eV": {"r²SCAN": -0.37, "HSE06": -0.91, "DD-PBE0": -1.76, "HISS": -1.37, "HSE06, relaxed": -1.09}, "formation_energy_eV": {"r²SCAN": 0.4, "HSE06": 0.27, "DD-PBE0": -0.07, "HISS": 0.27, "HSE06, relaxed": 0.23}, "of_which_the_images'_correction_in_r²SCAN_eV": 0.04, "relaxed_at_+1,_in_r²SCAN_at_the_lower_cutoff": {"over_the_form_given_at_+1_eV": 0.3, "film's_furthest_atom_from_its_first_place_Å": 1.54}}], "level_(+1/−1)_from_the_conduction_edge_eV": {"r²SCAN": 0.64, "HSE06": 0.49, "DD-PBE0": 0.12, "HISS": 0.34, "HSE06, relaxed": 0.45}, "that_level_with_each_form_at_−1_eV": {"searched as H⁻ on metal": {"r²SCAN": 0.98, "HSE06": 0.84, "DD-PBE0": 0.43, "HISS": 0.52, "HSE06, relaxed": 0.8}, "searched as a hydroxyl beside two trapped electrons": {"r²SCAN": 0.64, "HSE06": 0.49, "DD-PBE0": 0.12, "HISS": 0.34, "HSE06, relaxed": 0.45}}, "stable_charge_at_the_conduction_edge,_before_any_hop": {"r²SCAN": "+1", "HSE06": "+1", "DD-PBE0": "+1", "HISS": "+1", "HSE06, relaxed": "+1"}, "those_methods_agree_on_it": true, "notes": ["In the second form at −1, the film doesn't go back once the defect is undone, but in r²SCAN stays 0.18 eV over where it began."], "note_on_the_runs": "A run of rough relaxations has up to four, with the time of all and the steps of the longest.", "run_times": ["rough r²SCAN relaxations of a search, in our DFT code, 30 runs (168 to 169 atoms): 49 to 530 s each on 8 vCPUs (AMD EPYC, Intel Xeon).", "relaxations with a learned potential, and not DFT, 2 runs (169 atoms): 8 s each on one shared H100.", "r²SCAN relaxation and single point, in our DFT code, 4 runs (168 to 169 atoms): 191 to 367 s each on 8 vCPUs (AMD EPYC, Intel Xeon).", "single points in HSE06, DD-PBE0, HISS, with the search for lower states, in our DFT code, 3 runs (168 to 169 atoms): 38 to 63 s each on one H200.", "HSE06 relaxation and single point, in our DFT code, 3 runs (168 to 169 atoms): 21 to 26 s each on one H200.", "r²SCAN force constants by finite differences, in our DFT code, 3 runs (169 atoms): 221 to 1,421 s each on 8 vCPUs (AMD EPYC, Intel Xeon).", "the molecule H₂ in each method, in our DFT code (2 atoms): 50 s on one H200.", "rough r²SCAN relaxations of a search, in our DFT code, 26 runs (168 to 169 atoms): 262 to 2,051 s each on 4 vCPUs (AMD EPYC, Intel Xeon).", "single points in HSE06, DD-PBE0, HISS, with the search for lower states, in our DFT code (169 atoms): 58 s on one H100.", "HSE06 relaxation and single point, in our DFT code (169 atoms): 35 s on one H100.", "r²SCAN relaxation and single point, in our DFT code (168 atoms): 19 s on one H200.", "single points in r²SCAN, HSE06, DD-PBE0, HISS, with the search for lower states, in our DFT code (168 atoms): 133 s on one H200.", "single points in HSE06, with the search for lower states, in our DFT code (168 atoms): 43 s on one H200."]}